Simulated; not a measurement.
{"material": "amorphous Al₀.₅Si₀.₅O₁.₀₇N₀.₄₆ on GaN", "family": "amorphous insulators on GaN and silicon carbide", "design": {"channel": "GaN", "host": "Al", "guest": "Si", "share": 0.5, "nitrogen": 0.3}, "what": "one periodic stack of amorphous Al₀.₅Si₀.₅O₁.₀₇N₀.₄₆ and GaN(0001), with two interfaces", "formula": "Al26Ga120H18N146O61Si26", "method": "Quenched from the melt with the learned potential PET-MAD, and partly relaxed in r²SCAN with the channel's inner planes held. The barriers use this stack's line-up, HSE06 edges for the channel, and dielectric-dependent PBE0 edges for the vibrating glass. The channel is two mirrored halves, whose backs are capped with hydrogen and face each other across a gap.", "check_against_measurements": {"summary": "Barriers for holes were compared with 18 photoemission values from three groups, mostly of simple oxides on GaN. A change of insulator within one group's values was 0.63 eV off, against 1.03 eV for predicting no change, but among the metal oxides alone it was hardly better than predicting no change. Barriers for electrons failed the same check (1.6 eV off, no better than no change), and oxynitrides, the interface's own dipole and the other properties are unchecked.", "properties": {"barrier for holes": {"bar": "missed, with an error in a change of 0.63 eV, where 0.5 was allowed and predicting no change gives 1.03", "least_change_taken_as_resolved": "0.65 eV"}}, "failed": {"barrier for electrons": "an error in a change of 1.63 eV, against a bar of 0.50 and 1.60 for predicting no change"}}, "known_limit": "Against 12 measured cases on GaN and SiC, ten of this method's conduction edges were within about 0.8 eV, as often high as low. MgO's was about 3 eV too low, and that of an oxide of Al and Ti 1.5 eV too high. So a change in the barrier for electrons between insulators was no better than predicting none.", "caveats": ["By our own rule, a cell is partly crystallised if its cations' strongest Bragg peak is over half a perfect crystal's. Glassy ones have 0.15 to 0.4 of it, and some lie between.", "The hybrid's gaps of these glasses can miss those of real films by about 2 eV either way. Silica's is 9.9 eV against a measured 8.9 (Afanas'ev and Stesmans, 2000), and MgO's barriers on GaN are 2.3 eV for holes and 0.1 for electrons, against a measured 1.2 and 2.8 (Supardan and colleagues, 2019)."], "against_photoemission": "This very pair wasn't compared. In the check's Al₂O₃ on GaN, the insulator's conduction edge over the channel's valence edge is 0.13 eV above the median of 3 series of measurements (whose values span 0.8 eV), and the barrier for holes is within 0.1 eV of the median of 2 series of measurements (whose values span 0.8 eV). In the check's Al₀.₆₄Ti₀.₃₆O₁.₆₈ on GaN, the insulator's conduction edge over the channel's valence edge is 1.55 eV above one group's measured value, and the barrier for holes is 0.66 eV above one group's measured value. In the check's SiO₂ on GaN, the barrier for holes is within 0.1 eV of the median of 2 series of measurements (whose values span 1.2 eV). Nitrogen moves the valence edge, and this design may miss by another amount.", "quench_ps": 13.8, "partly_crystallised": false, "strongest_bragg_peak_of_the_cations": 0.253, "barriers_ev": {"electrons": 3.95, "holes": -0.688}, "r2scan_gap_at_one_k_point_ev": 0.118, "largest_force_left_ev_angstrom": 0.05, "structure_from_learned_potential": {"lattice_angstrom": [[9.567, 5.524, 0.0], [-9.567, 5.524, 0.0], [0.0, 0.0, 47.966]], "sites_fractional": [["Ga", 0.9998, 0.5007, 0.5837], ["Ga", 0.1643, 0.8379, 0.5847], ["Ga", 0.9977, 0.9992, 0.5862], ["Ga", 0.1702, 0.342, 0.5869], ["Ga", 0.3384, 0.6698, 0.5848], ["Ga", 0.3356, 0.1673, 0.5818], ["Ga", 0.4962, 0.5022, 0.583], ["Ga", 0.6704, 0.8411, 0.5832], ["Ga", 0.4987, 1.0, 0.5806], ["Ga", 0.6685, 0.3412, 0.5814], ["Ga", 0.8407, 0.6711, 0.5876], ["Ga", 0.8402, 0.172, 0.5845], ["N", 0.1685, 0.6695, 0.5732], ["N", 0.334, 0.0011, 0.5692], ["N", 0.1667, 0.1704, 0.5737], ["N", 0.3322, 0.5024, 0.5701], ["N", 0.5031, 0.8361, 0.5698], ["N", 0.5001, 0.3374, 0.5699], ["N", 0.6697, 0.6704, 0.574], ["N", 0.8354, 0.0065, 0.5708], ["N", 0.6704, 0.1707, 0.5734], ["N", 0.8371, 0.5051, 0.5703], ["N", 0.9982, 0.8357, 0.5707], ["N", 0.0021, 0.3355, 0.5713], ["Ga", 0.1672, 0.6674, 0.5312], ["Ga", 0.3323, 0.9994, 0.5293], ["Ga", 0.1655, 0.1672, 0.5315], ["Ga", 0.3324, 0.4998, 0.5302], ["Ga", 0.5, 0.8325, 0.5296], ["Ga", 0.4996, 0.3339, 0.5296], ["Ga", 0.6682, 0.6671, 0.5314], ["Ga", 0.8343, 0.001, 0.5303], ["Ga", 0.6681, 0.1674, 0.5304], ["Ga", 0.8349, 0.5022, 0.5302], ["Ga", 0.9994, 0.8334, 0.5308], ["Ga", 0.0009, 0.3337, 0.5306], ["N", 0.0, 0.5, 0.5175], ["N", 0.1667, 0.8333, 0.5175], ["N", 0.0, 0.0, 0.5175], ["N", 0.1667, 0.3333, 0.5175], ["N", 0.3333, 0.6667, 0.5175], ["N", 0.3333, 0.1667, 0.5175], ["N", 0.5, 0.5, 0.5175], ["N", 0.6667, 0.8333, 0.5175], ["N", 0.5, 0.0, 0.5175], ["N", 0.6667, 0.3333, 0.5175], ["N", 0.8333, 0.6667, 0.5175], ["N", 0.8333, 0.1667, 0.5175], ["Ga", 0.0, 0.5, 0.4767], ["Ga", 0.1667, 0.8333, 0.4767], ["Ga", 0.0, 0.0, 0.4767], ["Ga", 0.1667, 0.3333, 0.4767], ["Ga", 0.3333, 0.6667, 0.4767], ["Ga", 0.3333, 0.1667, 0.4767], ["Ga", 0.5, 0.5, 0.4767], ["Ga", 0.6667, 0.8333, 0.4767], ["Ga", 0.5, 0.0, 0.4767], ["Ga", 0.6667, 0.3333, 0.4767], ["Ga", 0.8333, 0.6667, 0.4767], ["Ga", 0.8333, 0.1667, 0.4767], ["N", 0.1667, 0.6667, 0.4633], ["N", 0.3333, 1.0, 0.4633], ["N", 0.1667, 0.1667, 0.4633], ["N", 0.3333, 0.5, 0.4633], ["N", 0.5, 0.8333, 0.4633], ["N", 0.5, 0.3333, 0.4633], ["N", 0.6667, 0.6667, 0.4633], ["N", 0.8333, 1.0, 0.4633], ["N", 0.6667, 0.1667, 0.4633], ["N", 0.8333, 0.5, 0.4633], ["N", 0.0, 0.8333, 0.4633], ["N", 1.0, 0.3333, 0.4633], ["Ga", 0.1667, 0.6667, 0.4225], ["Ga", 0.3333, 1.0, 0.4225], ["Ga", 0.1667, 0.1667, 0.4225], ["Ga", 0.3333, 0.5, 0.4225], ["Ga", 0.5, 0.8333, 0.4225], ["Ga", 0.5, 0.3333, 0.4225], ["Ga", 0.6667, 0.6667, 0.4225], ["Ga", 0.8333, 1.0, 0.4225], ["Ga", 0.6667, 0.1667, 0.4225], ["Ga", 0.8333, 0.5, 0.4225], ["Ga", 0.0, 0.8333, 0.4225], ["Ga", 1.0, 0.3333, 0.4225], ["N", 0.0, 0.5, 0.4092], ["N", 0.1667, 0.8333, 0.4092], ["N", 0.0, 0.0, 0.4092], ["N", 0.1667, 0.3333, 0.4092], ["N", 0.3333, 0.6667, 0.4092], ["N", 0.3333, 0.1667, 0.4092], ["N", 0.5, 0.5, 0.4092], ["N", 0.6667, 0.8333, 0.4092], ["N", 0.5, 0.0, 0.4092], ["N", 0.6667, 0.3333, 0.4092], ["N", 0.8333, 0.6667, 0.4092], ["N", 0.8333, 0.1667, 0.4092], ["Ga", 0.0, 0.5, 0.3684], ["Ga", 0.1667, 0.8333, 0.3684], ["Ga", 0.0, 0.0, 0.3684], ["Ga", 0.1667, 0.3333, 0.3684], ["Ga", 0.3333, 0.6667, 0.3684], ["Ga", 0.3333, 0.1667, 0.3684], ["Ga", 0.5, 0.5, 0.3684], ["Ga", 0.6667, 0.8333, 0.3684], ["Ga", 0.5, 0.0, 0.3684], ["Ga", 0.6667, 0.3333, 0.3684], ["Ga", 0.8333, 0.6667, 0.3684], ["Ga", 0.8333, 0.1667, 0.3684], ["N", 0.1667, 0.6667, 0.355], ["N", 0.3333, 1.0, 0.355], ["N", 0.1667, 0.1667, 0.355], ["N", 0.3333, 0.5, 0.355], ["N", 0.5, 0.8333, 0.355], ["N", 0.5, 0.3333, 0.355], ["N", 0.6667, 0.6667, 0.355], ["N", 0.8333, 1.0, 0.355], ["N", 0.6667, 0.1667, 0.355], ["N", 0.8333, 0.5, 0.355], ["N", 0.0, 0.8333, 0.355], ["N", 1.0, 0.3333, 0.355], ["H", 0.3333, 1.0, 0.3338], ["H", 0.1667, 0.1667, 0.3338], ["H", 0.3333, 0.5, 0.3338], ["H", 0.5, 0.8333, 0.3338], ["H", 0.6667, 0.6667, 0.3338], ["H", 0.6667, 0.1667, 0.3338], ["H", 0.8333, 0.5, 0.3338], ["H", 0.0, 0.8333, 0.3338], ["H", 1.0, 0.3333, 0.3338], ["Ga", 0.0097, 0.4957, 0.9997], ["Ga", 0.1688, 0.833, 0.9992], ["Ga", 0.0069, 0.9968, 0.0014], ["Ga", 0.1699, 0.3251, 0.0012], ["Ga", 0.3329, 0.6603, 0.0049], ["Ga", 0.3405, 0.1634, 0.0029], ["Ga", 0.5117, 0.4955, 0.9975], ["Ga", 0.672, 0.832, 0.0013], ["Ga", 0.5008, 0.9924, 0.9945], ["Ga", 0.6701, 0.3263, 0.0013], ["Ga", 0.8391, 0.6666, 0.0004], ["Ga", 0.84, 0.167, 0.001], ["N", 0.1709, 0.6681, 0.0135], ["N", 0.339, 0.9934, 0.0126], ["N", 0.1705, 0.1622, 0.0151], ["N", 0.3403, 0.4951, 0.011], ["N", 0.5017, 0.8281, 0.0122], ["N", 0.5056, 0.3326, 0.0144], ["N", 0.6709, 0.6645, 0.0134], ["N", 0.8387, 0.9981, 0.0136], ["N", 0.6672, 0.1567, 0.0132], ["N", 0.8415, 0.4995, 0.0122], ["N", 0.003, 0.8303, 0.0143], ["N", 0.006, 0.3286, 0.0151], ["Ga", 0.1659, 0.6672, 0.0546], ["Ga", 0.3347, 0.9984, 0.0536], ["Ga", 0.1667, 0.1658, 0.0551], ["Ga", 0.3346, 0.4982, 0.0542], ["Ga", 0.5014, 0.8352, 0.054], ["Ga", 0.501, 0.3338, 0.0546], ["Ga", 0.6672, 0.6661, 0.0541], ["Ga", 0.8346, 0.0005, 0.0544], ["Ga", 0.666, 0.1645, 0.0537], ["Ga", 0.8345, 0.5, 0.0537], ["Ga", 0.0004, 0.833, 0.0546], ["Ga", 0.0002, 0.3324, 0.0549], ["N", 0.0, 0.5, 0.0675], ["N", 0.1667, 0.8333, 0.0675], ["N", 0.0, 0.0, 0.0675], ["N", 0.1667, 0.3333, 0.0675], ["N", 0.3333, 0.6667, 0.0675], ["N", 0.3333, 0.1667, 0.0675], ["N", 0.5, 0.5, 0.0675], ["N", 0.6667, 0.8333, 0.0675], ["N", 0.5, 0.0, 0.0675], ["N", 0.6667, 0.3333, 0.0675], ["N", 0.8333, 0.6667, 0.0675], ["N", 0.8333, 0.1667, 0.0675], ["Ga", 0.0, 0.5, 0.1083], ["Ga", 0.1667, 0.8333, 0.1083], ["Ga", 0.0, 0.0, 0.1083], ["Ga", 0.1667, 0.3333, 0.1083], ["Ga", 0.3333, 0.6667, 0.1083], ["Ga", 0.3333, 0.1667, 0.1083], ["Ga", 0.5, 0.5, 0.1083], ["Ga", 0.6667, 0.8333, 0.1083], ["Ga", 0.5, 0.0, 0.1083], ["Ga", 0.6667, 0.3333, 0.1083], ["Ga", 0.8333, 0.6667, 0.1083], ["Ga", 0.8333, 0.1667, 0.1083], ["N", 0.1667, 0.6667, 0.1216], ["N", 0.3333, 1.0, 0.1216], ["N", 0.1667, 0.1667, 0.1216], ["N", 0.3333, 0.5, 0.1216], ["N", 0.5, 0.8333, 0.1216], ["N", 0.5, 0.3333, 0.1216], ["N", 0.6667, 0.6667, 0.1216], ["N", 0.8333, 1.0, 0.1216], ["N", 0.6667, 0.1667, 0.1216], ["N", 0.8333, 0.5, 0.1216], ["N", 0.0, 0.8333, 0.1216], ["N", 1.0, 0.3333, 0.1216], ["Ga", 0.1667, 0.6667, 0.1624], ["Ga", 0.3333, 1.0, 0.1624], ["Ga", 0.1667, 0.1667, 0.1624], ["Ga", 0.3333, 0.5, 0.1624], ["Ga", 0.5, 0.8333, 0.1624], ["Ga", 0.5, 0.3333, 0.1624], ["Ga", 0.6667, 0.6667, 0.1624], ["Ga", 0.8333, 1.0, 0.1624], ["Ga", 0.6667, 0.1667, 0.1624], ["Ga", 0.8333, 0.5, 0.1624], ["Ga", 0.0, 0.8333, 0.1624], ["Ga", 1.0, 0.3333, 0.1624], ["N", 0.0, 0.5, 0.1758], ["N", 0.1667, 0.8333, 0.1758], ["N", 0.0, 0.0, 0.1758], ["N", 0.1667, 0.3333, 0.1758], ["N", 0.3333, 0.6667, 0.1758], ["N", 0.3333, 0.1667, 0.1758], ["N", 0.5, 0.5, 0.1758], ["N", 0.6667, 0.8333, 0.1758], ["N", 0.5, 0.0, 0.1758], ["N", 0.6667, 0.3333, 0.1758], ["N", 0.8333, 0.6667, 0.1758], ["N", 0.8333, 0.1667, 0.1758], ["Ga", 0.0, 0.5, 0.2166], ["Ga", 0.1667, 0.8333, 0.2166], ["Ga", 0.0, 0.0, 0.2166], ["Ga", 0.1667, 0.3333, 0.2166], ["Ga", 0.3333, 0.6667, 0.2166], ["Ga", 0.3333, 0.1667, 0.2166], ["Ga", 0.5, 0.5, 0.2166], ["Ga", 0.6667, 0.8333, 0.2166], ["Ga", 0.5, 0.0, 0.2166], ["Ga", 0.6667, 0.3333, 0.2166], ["Ga", 0.8333, 0.6667, 0.2166], ["Ga", 0.8333, 0.1667, 0.2166], ["N", 0.1667, 0.6667, 0.2299], ["N", 0.3333, 1.0, 0.2299], ["N", 0.1667, 0.1667, 0.2299], ["N", 0.3333, 0.5, 0.2299], ["N", 0.5, 0.8333, 0.2299], ["N", 0.5, 0.3333, 0.2299], ["N", 0.6667, 0.6667, 0.2299], ["N", 0.8333, 1.0, 0.2299], ["N", 0.6667, 0.1667, 0.2299], ["N", 0.8333, 0.5, 0.2299], ["N", 0.0, 0.8333, 0.2299], ["N", 1.0, 0.3333, 0.2299], ["H", 0.3333, 1.0, 0.2512], ["H", 0.1667, 0.1667, 0.2512], ["H", 0.3333, 0.5, 0.2512], ["H", 0.5, 0.8333, 0.2512], ["H", 0.6667, 0.6667, 0.2512], ["H", 0.6667, 0.1667, 0.2512], ["H", 0.8333, 0.5, 0.2512], ["H", 0.0, 0.8333, 0.2512], ["H", 1.0, 0.3333, 0.2512], ["Si", 0.7333, 0.4611, 0.8404], ["N", 0.5256, 0.9898, 0.9556], ["O", 0.0782, 0.4816, 0.9666], ["O", 0.3987, 0.167, 0.6193], ["Si", 0.4881, 0.4427, 0.7544], ["Si", 0.5017, 0.8426, 0.6355], ["O", 0.7216, 0.1924, 0.9126], ["O", 0.6732, 0.2464, 0.7623], ["Al", 0.6285, 0.9003, 0.6948], ["O", 0.6891, 0.4495, 0.915], ["Al", 0.9039, 0.4537, 0.6928], ["O", 0.8448, 0.0121, 0.914], ["Al", 0.5398, 0.7455, 0.8944], ["O", 0.6983, 0.3905, 0.8089], ["O", 0.262, 0.1534, 0.8133], ["O", 0.1072, 0.3856, 0.9161], ["O", 0.1962, 0.5617, 0.7715], ["N", 0.356, 0.4666, 0.7683], ["O", 0.79, 0.4324, 0.6659], ["N", 0.0176, 0.9965, 0.959], ["Al", 0.0183, 0.7904, 0.7089], ["Si", 0.1846, 0.1441, 0.95], ["Al", 0.3318, 0.3283, 0.8002], ["Al", 0.032, 0.3288, 0.9496], ["Si", 0.2546, 0.9065, 0.7442], ["O", 0.1446, 0.3899, 0.7272], ["O", 0.5219, 0.2166, 0.7134], ["N", 0.9187, 0.0645, 0.8172], ["O", 0.482, 0.195, 0.9044], ["O", 0.5955, 0.9362, 0.8963], ["O", 0.2192, 0.1296, 0.9178], ["N", 0.1858, 0.5073, 0.8729], ["N", 0.88, 0.3289, 0.7203], ["N", 0.9074, 0.8502, 0.7856], ["N", 0.1729, 0.3981, 0.625], ["Si", 0.0093, 0.3057, 0.7067], ["N", 0.1043, 0.1867, 0.8612], ["O", 0.3009, 0.9263, 0.9107], ["Al", 0.2822, 0.5182, 0.8005], ["O", 0.1077, 0.6319, 0.9146], ["Si", 0.0897, 0.6312, 0.7741], ["O", 0.1581, 0.7421, 0.7484], ["N", 0.1761, 0.8932, 0.6218], ["N", 0.8445, 0.9127, 0.8599], ["O", 0.0436, 0.912, 0.6755], ["O", 0.1873, 0.9829, 0.7647], ["Al", 0.1699, 0.0798, 0.8454], ["O", 0.6338, 0.0188, 0.7179], ["N", 0.8826, 0.6605, 0.6259], ["O", 0.6291, 0.748, 0.7004], ["O", 0.7231, 0.348, 0.8625], ["Si", 0.5651, 0.6066, 0.8378], ["O", 0.9348, 0.5138, 0.7676], ["O", 0.9974, 0.1569, 0.7029], ["N", 0.665, 0.3088, 0.9627], ["O", 0.2713, 0.0542, 0.869], ["O", 0.3692, 0.6331, 0.7245], ["Si", 0.7566, 0.079, 0.896], ["O", 0.5162, 0.673, 0.862], ["O", 0.8878, 0.1776, 0.6274], ["Si", 0.3375, 0.0033, 0.6326], ["N", 0.9647, 0.8991, 0.7279], ["Al", 0.8594, 0.8593, 0.8946], ["O", 0.6703, 0.3907, 0.6192], ["N", 0.6975, 0.7299, 0.8175], ["O", 0.4542, 0.9553, 0.6201], ["Si", 0.343, 0.516, 0.6378], ["O", 0.2097, 0.9055, 0.712], ["Si", 0.2053, 0.5671, 0.9072], ["Al", 0.681, 0.1616, 0.9494], ["Al", 0.2346, 0.0274, 0.6864], ["O", 0.9416, 0.4399, 0.6225], ["Al", 0.3385, 0.0991, 0.7866], ["O", 0.6457, 0.5621, 0.7623], ["N", 0.3769, 0.6957, 0.9149], ["O", 0.3795, 0.5312, 0.6696], ["Al", 0.4311, 0.8838, 0.9249], ["Si", 0.0079, 0.191, 0.7925], ["N", 0.0179, 0.3842, 0.6743], ["Si", 0.8258, 0.4944, 0.6359], ["Si", 0.2672, 0.5116, 0.7448], ["N", 0.8716, 0.1823, 0.8718], ["O", 0.0373, 0.9023, 0.833], ["O", 0.4879, 0.1182, 0.8031], ["O", 0.4137, 0.0033, 0.7519], ["Si", 0.0129, 0.9583, 0.7611], ["O", 0.7087, 0.8442, 0.9626], ["O", 0.6121, 0.4974, 0.8493], ["Si", 0.0065, 0.8346, 0.9463], ["Al", 0.1269, 0.7787, 0.8971], ["Al", 0.4724, 0.5916, 0.7021], ["O", 0.5145, 0.8741, 0.6672], ["O", 0.3206, 0.1642, 0.9656], ["Si", 0.4479, 0.2988, 0.7008], ["Al", 0.0752, 0.3157, 0.8791], ["Al", 0.5766, 0.1217, 0.7328], ["O", 0.5066, 0.3513, 0.6697], ["N", 0.9414, 0.958, 0.6237], ["Al", 0.8524, 0.0084, 0.9507], ["O", 0.1097, 0.7223, 0.8009], ["Al", 0.9407, 0.9866, 0.6976], ["Al", 0.5031, 0.3389, 0.6356], ["O", 0.8792, 0.6025, 0.8377], ["O", 0.0546, 0.1194, 0.7676], ["Si", 0.0157, 0.3531, 0.6409], ["N", 0.4001, 0.6799, 0.6222], ["O", 0.6869, 0.7359, 0.9103], ["N", 0.4727, 0.4388, 0.7195], ["N", 0.8559, 0.1726, 0.9604], ["Al", 0.6557, 0.3017, 0.895], ["O", 0.6705, 0.9129, 0.622], ["O", 0.4417, 0.4512, 0.6211], ["O", 0.4193, 0.4939, 0.8197], ["N", 0.5679, 0.5133, 0.9592], ["O", 0.1556, 0.2732, 0.9609], ["Si", 0.9299, 0.0897, 0.853], ["Al", 0.8629, 0.3394, 0.7575], ["N", 0.9951, 0.8277, 0.9109], ["Si", 0.5896, 0.2679, 0.7891], ["O", 0.2792, 0.639, 0.8227], ["Al", 0.0444, 0.7443, 0.8322], ["Si", 0.2132, 0.6366, 0.852], ["O", 0.9706, 0.6297, 0.6987], ["Al", 0.6878, 0.6895, 0.9456], ["O", 0.8526, 0.7091, 0.9599], ["N", 0.4555, 0.2967, 0.7754], ["O", 0.161, 0.3269, 0.8045], ["Si", 0.8352, 0.0071, 0.638], ["Si", 0.6266, 0.4131, 0.9455], ["Si", 0.8689, 0.8841, 0.8223], ["Al", 0.0052, 0.8438, 0.6387], ["O", 0.1299, 0.8231, 0.9617], ["O", 0.2793, 0.1884, 0.6973], ["O", 0.9235, 0.2583, 0.7797], ["O", 0.3551, 0.0221, 0.6649], ["N", 0.1588, 0.7462, 0.8602], ["Al", 0.7436, 0.694, 0.7839], ["O", 0.8078, 0.9731, 0.6711], ["Si", 0.3213, 0.083, 0.9005]]}, "structure_after_r2scan": {"lattice_angstrom": [[9.567, 5.524, 0.0], [-9.567, 5.524, 0.0], [0.0, 0.0, 47.966]], "sites_fractional": [["Ga", 0.9974, 0.499, 0.5843], ["Ga", 0.1619, 0.8371, 0.5854], ["Ga", 0.9945, 0.9969, 0.5864], ["Ga", 0.1678, 0.3409, 0.5872], ["Ga", 0.3364, 0.6685, 0.5851], ["Ga", 0.3336, 0.1661, 0.5825], ["Ga", 0.4941, 0.5007, 0.5837], ["Ga", 0.6686, 0.8404, 0.5838], ["Ga", 0.4963, 0.9989, 0.5814], ["Ga", 0.6661, 0.3402, 0.5821], ["Ga", 0.8395, 0.6705, 0.5881], ["Ga", 0.8381, 0.1703, 0.5852], ["N", 0.1662, 0.668, 0.5733], ["N", 0.3326, 0.0007, 0.5695], ["N", 0.165, 0.1693, 0.5738], ["N", 0.3309, 0.5014, 0.5703], ["N", 0.5012, 0.8357, 0.5701], ["N", 0.4981, 0.3363, 0.5701], ["N", 0.6674, 0.6693, 0.5742], ["N", 0.8327, 0.0055, 0.5707], ["N", 0.6682, 0.1697, 0.5734], ["N", 0.835, 0.5036, 0.5706], ["N", 0.9964, 0.8343, 0.5706], ["N", 0.9998, 0.3342, 0.5714], ["Ga", 0.1668, 0.6672, 0.5316], ["Ga", 0.3322, 0.9994, 0.5297], ["Ga", 0.1654, 0.167, 0.5319], ["Ga", 0.3324, 0.4997, 0.5305], ["Ga", 0.4999, 0.8327, 0.53], ["Ga", 0.4993, 0.3338, 0.5299], ["Ga", 0.6679, 0.6671, 0.5318], ["Ga", 0.8339, 0.0009, 0.5305], ["Ga", 0.6679, 0.1672, 0.5309], ["Ga", 0.8347, 0.5021, 0.5305], ["Ga", 0.9991, 0.8332, 0.531], ["Ga", 0.0005, 0.3335, 0.5309], ["N", 0.0, 0.5, 0.5175], ["N", 0.1667, 0.8333, 0.5175], ["N", 0.0, 0.0, 0.5175], ["N", 0.1667, 0.3333, 0.5175], ["N", 0.3333, 0.6667, 0.5175], ["N", 0.3333, 0.1667, 0.5175], ["N", 0.5, 0.5, 0.5175], ["N", 0.6667, 0.8333, 0.5175], ["N", 0.5, 0.0, 0.5175], ["N", 0.6667, 0.3333, 0.5175], ["N", 0.8333, 0.6667, 0.5175], ["N", 0.8333, 0.1667, 0.5175], ["Ga", 0.0, 0.5, 0.4767], ["Ga", 0.1667, 0.8333, 0.4767], ["Ga", 0.0, 0.0, 0.4767], ["Ga", 0.1667, 0.3333, 0.4767], ["Ga", 0.3333, 0.6667, 0.4767], ["Ga", 0.3333, 0.1667, 0.4767], ["Ga", 0.5, 0.5, 0.4767], ["Ga", 0.6667, 0.8333, 0.4767], ["Ga", 0.5, 0.0, 0.4767], ["Ga", 0.6667, 0.3333, 0.4767], ["Ga", 0.8333, 0.6667, 0.4767], ["Ga", 0.8333, 0.1667, 0.4767], ["N", 0.1667, 0.6667, 0.4633], ["N", 0.3333, 1.0, 0.4633], ["N", 0.1667, 0.1667, 0.4633], ["N", 0.3333, 0.5, 0.4633], ["N", 0.5, 0.8333, 0.4633], ["N", 0.5, 0.3333, 0.4633], ["N", 0.6667, 0.6667, 0.4633], ["N", 0.8333, 1.0, 0.4633], ["N", 0.6667, 0.1667, 0.4633], ["N", 0.8333, 0.5, 0.4633], ["N", 0.0, 0.8333, 0.4633], ["N", 1.0, 0.3333, 0.4633], ["Ga", 0.1667, 0.6667, 0.4225], ["Ga", 0.3333, 1.0, 0.4225], ["Ga", 0.1667, 0.1667, 0.4225], ["Ga", 0.3333, 0.5, 0.4225], ["Ga", 0.5, 0.8333, 0.4225], ["Ga", 0.5, 0.3333, 0.4225], ["Ga", 0.6667, 0.6667, 0.4225], ["Ga", 0.8333, 1.0, 0.4225], ["Ga", 0.6667, 0.1667, 0.4225], ["Ga", 0.8333, 0.5, 0.4225], ["Ga", 0.0, 0.8333, 0.4225], ["Ga", 1.0, 0.3333, 0.4225], ["N", 0.0, 0.5, 0.4092], ["N", 0.1667, 0.8333, 0.4092], ["N", 0.0, 0.0, 0.4092], ["N", 0.1667, 0.3333, 0.4092], ["N", 0.3333, 0.6667, 0.4092], ["N", 0.3333, 0.1667, 0.4092], ["N", 0.5, 0.5, 0.4092], ["N", 0.6667, 0.8333, 0.4092], ["N", 0.5, 0.0, 0.4092], ["N", 0.6667, 0.3333, 0.4092], ["N", 0.8333, 0.6667, 0.4092], ["N", 0.8333, 0.1667, 0.4092], ["Ga", 0.0, 0.5, 0.3684], ["Ga", 0.1667, 0.8333, 0.3684], ["Ga", 0.0, 0.0, 0.3684], ["Ga", 0.1667, 0.3333, 0.3684], ["Ga", 0.3333, 0.6667, 0.3684], ["Ga", 0.3333, 0.1667, 0.3684], ["Ga", 0.5, 0.5, 0.3684], ["Ga", 0.6667, 0.8333, 0.3684], ["Ga", 0.5, 0.0, 0.3684], ["Ga", 0.6667, 0.3333, 0.3684], ["Ga", 0.8333, 0.6667, 0.3684], ["Ga", 0.8333, 0.1667, 0.3684], ["N", 0.1667, 0.6667, 0.355], ["N", 0.3333, 1.0, 0.355], ["N", 0.1667, 0.1667, 0.355], ["N", 0.3333, 0.5, 0.355], ["N", 0.5, 0.8333, 0.355], ["N", 0.5, 0.3333, 0.355], ["N", 0.6667, 0.6667, 0.355], ["N", 0.8333, 1.0, 0.355], ["N", 0.6667, 0.1667, 0.355], ["N", 0.8333, 0.5, 0.355], ["N", 0.0, 0.8333, 0.355], ["N", 1.0, 0.3333, 0.355], ["H", 0.3333, 1.0, 0.3338], ["H", 0.1667, 0.1667, 0.3338], ["H", 0.3333, 0.5, 0.3338], ["H", 0.5, 0.8333, 0.3338], ["H", 0.6667, 0.6667, 0.3338], ["H", 0.6667, 0.1667, 0.3338], ["H", 0.8333, 0.5, 0.3338], ["H", 0.0, 0.8333, 0.3338], ["H", 1.0, 0.3333, 0.3338], ["Ga", 0.0057, 0.4974, 0.0001], ["Ga", 0.1642, 0.8347, 0.9989], ["Ga", 0.0027, 0.9984, 0.001], ["Ga", 0.1653, 0.3265, 0.0008], ["Ga", 0.3292, 0.6616, 0.0043], ["Ga", 0.3361, 0.165, 0.0027], ["Ga", 0.5082, 0.4969, 0.9977], ["Ga", 0.6686, 0.8331, 0.0014], ["Ga", 0.4962, 0.993, 0.9944], ["Ga", 0.6652, 0.3273, 0.0012], ["Ga", 0.8355, 0.6683, 0.0001], ["Ga", 0.8356, 0.1689, 0.0009], ["N", 0.168, 0.6703, 0.0136], ["N", 0.3348, 0.9951, 0.0126], ["N", 0.1663, 0.1637, 0.0151], ["N", 0.3363, 0.496, 0.0111], ["N", 0.4985, 0.8289, 0.0124], ["N", 0.5015, 0.3336, 0.0146], ["N", 0.668, 0.6657, 0.0136], ["N", 0.8355, 0.9999, 0.0137], ["N", 0.6635, 0.1583, 0.0134], ["N", 0.8376, 0.5009, 0.0122], ["N", 0.9992, 0.832, 0.0144], ["N", 0.0027, 0.3299, 0.0152], ["Ga", 0.1657, 0.6677, 0.0544], ["Ga", 0.3343, 0.9986, 0.0533], ["Ga", 0.1662, 0.166, 0.0549], ["Ga", 0.3342, 0.4982, 0.0539], ["Ga", 0.5008, 0.8351, 0.0538], ["Ga", 0.5004, 0.3338, 0.0545], ["Ga", 0.667, 0.6663, 0.054], ["Ga", 0.8343, 0.0008, 0.0542], ["Ga", 0.6655, 0.1646, 0.0536], ["Ga", 0.834, 0.5004, 0.0535], ["Ga", 0.9999, 0.8333, 0.0544], ["Ga", 0.9999, 0.3324, 0.0548], ["N", 0.0, 0.5, 0.0675], ["N", 0.1667, 0.8333, 0.0675], ["N", 0.0, 0.0, 0.0675], ["N", 0.1667, 0.3333, 0.0675], ["N", 0.3333, 0.6667, 0.0675], ["N", 0.3333, 0.1667, 0.0675], ["N", 0.5, 0.5, 0.0675], ["N", 0.6667, 0.8333, 0.0675], ["N", 0.5, 0.0, 0.0675], ["N", 0.6667, 0.3333, 0.0675], ["N", 0.8333, 0.6667, 0.0675], ["N", 0.8333, 0.1667, 0.0675], ["Ga", 0.0, 0.5, 0.1083], ["Ga", 0.1667, 0.8333, 0.1083], ["Ga", 0.0, 0.0, 0.1083], ["Ga", 0.1667, 0.3333, 0.1083], ["Ga", 0.3333, 0.6667, 0.1083], ["Ga", 0.3333, 0.1667, 0.1083], ["Ga", 0.5, 0.5, 0.1083], ["Ga", 0.6667, 0.8333, 0.1083], ["Ga", 0.5, 0.0, 0.1083], ["Ga", 0.6667, 0.3333, 0.1083], ["Ga", 0.8333, 0.6667, 0.1083], ["Ga", 0.8333, 0.1667, 0.1083], ["N", 0.1667, 0.6667, 0.1216], ["N", 0.3333, 1.0, 0.1216], ["N", 0.1667, 0.1667, 0.1216], ["N", 0.3333, 0.5, 0.1216], ["N", 0.5, 0.8333, 0.1216], ["N", 0.5, 0.3333, 0.1216], ["N", 0.6667, 0.6667, 0.1216], ["N", 0.8333, 1.0, 0.1216], ["N", 0.6667, 0.1667, 0.1216], ["N", 0.8333, 0.5, 0.1216], ["N", 0.0, 0.8333, 0.1216], ["N", 1.0, 0.3333, 0.1216], ["Ga", 0.1667, 0.6667, 0.1624], ["Ga", 0.3333, 1.0, 0.1624], ["Ga", 0.1667, 0.1667, 0.1624], ["Ga", 0.3333, 0.5, 0.1624], ["Ga", 0.5, 0.8333, 0.1624], ["Ga", 0.5, 0.3333, 0.1624], ["Ga", 0.6667, 0.6667, 0.1624], ["Ga", 0.8333, 1.0, 0.1624], ["Ga", 0.6667, 0.1667, 0.1624], ["Ga", 0.8333, 0.5, 0.1624], ["Ga", 0.0, 0.8333, 0.1624], ["Ga", 1.0, 0.3333, 0.1624], ["N", 0.0, 0.5, 0.1758], ["N", 0.1667, 0.8333, 0.1758], ["N", 0.0, 0.0, 0.1758], ["N", 0.1667, 0.3333, 0.1758], ["N", 0.3333, 0.6667, 0.1758], ["N", 0.3333, 0.1667, 0.1758], ["N", 0.5, 0.5, 0.1758], ["N", 0.6667, 0.8333, 0.1758], ["N", 0.5, 0.0, 0.1758], ["N", 0.6667, 0.3333, 0.1758], ["N", 0.8333, 0.6667, 0.1758], ["N", 0.8333, 0.1667, 0.1758], ["Ga", 0.0, 0.5, 0.2166], ["Ga", 0.1667, 0.8333, 0.2166], ["Ga", 0.0, 0.0, 0.2166], ["Ga", 0.1667, 0.3333, 0.2166], ["Ga", 0.3333, 0.6667, 0.2166], ["Ga", 0.3333, 0.1667, 0.2166], ["Ga", 0.5, 0.5, 0.2166], ["Ga", 0.6667, 0.8333, 0.2166], ["Ga", 0.5, 0.0, 0.2166], ["Ga", 0.6667, 0.3333, 0.2166], ["Ga", 0.8333, 0.6667, 0.2166], ["Ga", 0.8333, 0.1667, 0.2166], ["N", 0.1667, 0.6667, 0.2299], ["N", 0.3333, 1.0, 0.2299], ["N", 0.1667, 0.1667, 0.2299], ["N", 0.3333, 0.5, 0.2299], ["N", 0.5, 0.8333, 0.2299], ["N", 0.5, 0.3333, 0.2299], ["N", 0.6667, 0.6667, 0.2299], ["N", 0.8333, 1.0, 0.2299], ["N", 0.6667, 0.1667, 0.2299], ["N", 0.8333, 0.5, 0.2299], ["N", 0.0, 0.8333, 0.2299], ["N", 1.0, 0.3333, 0.2299], ["H", 0.3333, 1.0, 0.2512], ["H", 0.1667, 0.1667, 0.2512], ["H", 0.3333, 0.5, 0.2512], ["H", 0.5, 0.8333, 0.2512], ["H", 0.6667, 0.6667, 0.2512], ["H", 0.6667, 0.1667, 0.2512], ["H", 0.8333, 0.5, 0.2512], ["H", 0.0, 0.8333, 0.2512], ["H", 1.0, 0.3333, 0.2512], ["Si", 0.7175, 0.4631, 0.8395], ["N", 0.5178, 0.9898, 0.9558], ["O", 0.0732, 0.4837, 0.9671], ["O", 0.3955, 0.1664, 0.6199], ["Si", 0.4729, 0.4453, 0.7548], ["Si", 0.4958, 0.8406, 0.6359], ["O", 0.7094, 0.1946, 0.9127], ["O", 0.6538, 0.2419, 0.762], ["Al", 0.6236, 0.9014, 0.6952], ["O", 0.6824, 0.452, 0.9153], ["Al", 0.9005, 0.4531, 0.6928], ["O", 0.8325, 0.0153, 0.914], ["Al", 0.5274, 0.7462, 0.8945], ["O", 0.6817, 0.3862, 0.8088], ["O", 0.2459, 0.1633, 0.8148], ["O", 0.0967, 0.3913, 0.916], ["O", 0.1792, 0.5682, 0.7699], ["N", 0.3409, 0.4718, 0.7682], ["O", 0.7842, 0.4283, 0.6659], ["N", 0.0097, 0.9995, 0.9592], ["Al", 0.0166, 0.77, 0.7174], ["Si", 0.176, 0.1472, 0.9497], ["Al", 0.3157, 0.3358, 0.8004], ["Al", 0.0239, 0.3326, 0.9491], ["Si", 0.2467, 0.911, 0.745], ["O", 0.1298, 0.3797, 0.7278], ["O", 0.4896, 0.2011, 0.7157], ["N", 0.9049, 0.0687, 0.8174], ["O", 0.4721, 0.2002, 0.9046], ["O", 0.5824, 0.9377, 0.8972], ["O", 0.211, 0.1336, 0.9179], ["N", 0.171, 0.5131, 0.8728], ["N", 0.8692, 0.3291, 0.7204], ["N", 0.8948, 0.8516, 0.7862], ["N", 0.1684, 0.3954, 0.6252], ["Si", 0.9925, 0.2952, 0.7076], ["N", 0.089, 0.1898, 0.8624], ["O", 0.2911, 0.9304, 0.9106], ["Al", 0.2669, 0.5246, 0.7994], ["O", 0.098, 0.6385, 0.9151], ["Si", 0.0665, 0.6285, 0.7739], ["O", 0.1186, 0.7454, 0.7479], ["N", 0.1713, 0.8932, 0.6221], ["N", 0.8295, 0.9175, 0.8602], ["O", 0.0407, 0.9272, 0.6738], ["O", 0.1829, 0.9897, 0.7655], ["Al", 0.1539, 0.0844, 0.8462], ["O", 0.6295, 0.0236, 0.7172], ["N", 0.8806, 0.6595, 0.6262], ["O", 0.6174, 0.7467, 0.7017], ["O", 0.7122, 0.3538, 0.8622], ["Si", 0.5498, 0.6097, 0.8373], ["O", 0.9124, 0.5105, 0.7676], ["O", 0.9728, 0.1426, 0.7051], ["N", 0.6538, 0.3079, 0.9629], ["O", 0.259, 0.0579, 0.869], ["O", 0.3496, 0.6295, 0.7231], ["Si", 0.7438, 0.0812, 0.8956], ["O", 0.502, 0.6717, 0.8626], ["O", 0.8827, 0.1733, 0.6271], ["Si", 0.3319, 0.0021, 0.6336], ["N", 0.9569, 0.891, 0.7286], ["Al", 0.8478, 0.8637, 0.8943], ["O", 0.6662, 0.3901, 0.6196], ["N", 0.682, 0.7352, 0.8177], ["O", 0.4489, 0.9539, 0.6207], ["Si", 0.3381, 0.5137, 0.6381], ["O", 0.2036, 0.909, 0.7127], ["Si", 0.1941, 0.5724, 0.907], ["Al", 0.6709, 0.1622, 0.9491], ["Al", 0.2216, 0.0251, 0.6864], ["O", 0.9382, 0.4381, 0.6227], ["Al", 0.3188, 0.1077, 0.789], ["O", 0.6293, 0.5659, 0.7631], ["N", 0.366, 0.6978, 0.9153], ["O", 0.3746, 0.5291, 0.6697], ["Al", 0.4224, 0.8866, 0.9243], ["Si", 0.9928, 0.1929, 0.7923], ["N", 0.0081, 0.3748, 0.6747], ["Si", 0.8226, 0.4935, 0.6363], ["Si", 0.2503, 0.5095, 0.7439], ["N", 0.8576, 0.1874, 0.8719], ["O", 0.023, 0.9069, 0.8336], ["O", 0.4677, 0.1162, 0.8027], ["O", 0.4049, 0.9777, 0.7519], ["Si", 0.9986, 0.9581, 0.7613], ["O", 0.7034, 0.8456, 0.9629], ["O", 0.5948, 0.4974, 0.8483], ["Si", 0.9985, 0.8374, 0.946], ["Al", 0.1147, 0.7823, 0.8965], ["Al", 0.4609, 0.5904, 0.7026], ["O", 0.5085, 0.8725, 0.6674], ["O", 0.3117, 0.1684, 0.9658], ["Si", 0.4313, 0.2944, 0.7015], ["Al", 0.0606, 0.3211, 0.8788], ["Al", 0.5578, 0.1114, 0.7331], ["O", 0.5022, 0.3471, 0.671], ["N", 0.9307, 0.9505, 0.623], ["Al", 0.8429, 0.011, 0.9503], ["O", 0.0926, 0.7214, 0.8006], ["Al", 0.9375, 0.9787, 0.6975], ["Al", 0.4999, 0.3376, 0.6369], ["O", 0.8628, 0.6058, 0.8371], ["O", 0.0415, 0.1193, 0.7679], ["Si", 0.0107, 0.3492, 0.6415], ["N", 0.3948, 0.6777, 0.6225], ["O", 0.6764, 0.7387, 0.9105], ["N", 0.4587, 0.4364, 0.7199], ["N", 0.8479, 0.1758, 0.9606], ["Al", 0.6457, 0.3043, 0.8945], ["O", 0.6636, 0.9107, 0.622], ["O", 0.4386, 0.4496, 0.6216], ["O", 0.4026, 0.5002, 0.8196], ["N", 0.5619, 0.5153, 0.9594], ["O", 0.1466, 0.2755, 0.961], ["Si", 0.9158, 0.0945, 0.853], ["Al", 0.8434, 0.3358, 0.7572], ["N", 0.9836, 0.8311, 0.911], ["Si", 0.5718, 0.2661, 0.7886], ["O", 0.2604, 0.6411, 0.8222], ["Al", 0.0276, 0.7482, 0.8316], ["Si", 0.1946, 0.6392, 0.8512], ["O", 0.9684, 0.6303, 0.6974], ["Al", 0.6807, 0.6909, 0.9452], ["O", 0.8459, 0.7118, 0.9603], ["N", 0.4389, 0.3, 0.7763], ["O", 0.1439, 0.332, 0.804], ["Si", 0.8286, 0.002, 0.6381], ["Si", 0.6171, 0.4128, 0.9454], ["Si", 0.8541, 0.888, 0.8224], ["Al", 0.0008, 0.8443, 0.6395], ["O", 0.1224, 0.8278, 0.9618], ["O", 0.2639, 0.1892, 0.6955], ["O", 0.9045, 0.2561, 0.7793], ["O", 0.3469, 0.0199, 0.6657], ["N", 0.1428, 0.7501, 0.8598], ["Al", 0.7272, 0.701, 0.7839], ["O", 0.799, 0.9658, 0.6709], ["Si", 0.3117, 0.0864, 0.9001]]}, "definitions": "The barrier for holes is the channel's valence edge less the insulator's, and that for electrons is the insulator's conduction edge less the channel's. By our own rule, the glass's valence edge passes over one filled level for every 20 anions, which in oxides usually puts it 0.2 to 0.7 eV under the highest, and with nitrogen can put it further. Its conduction edge passes over up to as many empty levels that are spread over fewer than ten atoms.", "run_times": ["r²SCAN and HSE06 on the channel's crystal (4 atoms): 11 s on 16 vCPUs (Intel Xeon).", "melt, quench and vibrations of the glass with PET-MAD, 6 runs (126 atoms): 1,967 to 2,327 s each on 4 vCPUs (Intel Xeon).", "r²SCAN relaxation of the glass in the DFT code, 6 runs (126 atoms): 115 to 253 s each on 16 vCPUs (AMD EPYC, Intel Xeon).", "levels of the glass in the DFT code, once with HSE06 and twice with dielectric-dependent PBE0, 6 runs (126 atoms): 173 to 290 s each on 16 vCPUs (AMD EPYC, Intel Xeon).", "melt and quench of the insulator on the channel with PET-MAD, 10 runs (307 atoms): 826 to 2,222 s each on 16 vCPUs (AMD EPYC, Intel Xeon).", "r²SCAN relaxation of the stack in the DFT code, 10 runs (397 atoms): 378 to 1,148 s each on 16 vCPUs (Intel Xeon)."]}